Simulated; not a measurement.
{"formula": "CrCoRuGa", "space_group": "F-43m", "property": "band gap", "method": {"name": "HSE06, without phonons or spin–orbit coupling", "program": "dft", "known_error": "In our tests on 44 magnetic insulators of 3d metals, HSE06 missed the measured gap, mostly an edge of absorption, by 0.7 eV on average, and was usually too wide."}, "notes": ["Whether the gap is direct is judged in the zone of the magnetic cell, which is twice as large as the crystal's primitive cell and folds its bands.", "HSE06 can open a false gap in a magnetic chalcogenide, pnictide or intermetallic compound of V, Cr, Fe, Co or Ni that is really a metal, or make a real gap far too wide: in one of our tests three times the measured one.", "The remaining notes are on the crystal's structure and ground state.", "r²SCAN puts the magnetic metals Cr, Fe and Co too low in energy beside many of their compounds, so one that has been made can seem unstable, most of all where that element is among its competing phases.", "r²SCAN can give a metal moments that are too large, or that the real one lacks, and can choose the wrong order."], "caution": "The crystal's structure or ground state is in some doubt; see the notes after the results.", "values": {"band_gap_eV": 0.16, "gap_type": "indirect", "least_direct_gap_eV": 0.49}, "structure": {"cell": {"a": 5.857}, "sites": [["Cr", "4a", 0, 0, 0], ["Co", "4c", 0.25, 0.25, 0.25], ["Ru", "4d", 0.75, 0.75, 0.75], ["Ga", "4b", 0.5, 0.5, 0.5]], "relaxed_in": "r²SCAN", "starting_structure": "a calculated one from the Open Quantum Materials Database"}, "ground_state": {"method": "r²SCAN", "program": "dft", "energy_above_hull_meV_per_atom": 36, "band_gap_eV": 0.0, "magnetic_order": "antiferromagnetic"}, "notes_on_the_results": {"notes": ["The remaining notes are on the crystal's structure and ground state.", "In its magnetic order, a distortion shifts atoms by up to 0.02 Å, which is averaged out in the structure that is given."]}, "run_times": {"this_property": ["HSE06 single point with band energies, 4 runs (8 atoms, 196 k-points, spin-polarised): from 44 s (bands at 4 k-points) to 52 s (bands at 11 k-points) on 16 vCPUs (AMD EPYC), summing to 3.2 min.", "HSE06 single point (8 atoms, 196 k-points, spin-polarised): 27 s on 16 vCPUs (AMD EPYC).", "Together these used 59 vCPU-minutes."]}}